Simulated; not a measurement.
{"formula": "Y2MgSn2", "space_group": "Immm", "property": "relaxed structure and formation energy", "method": {"name": "r²SCAN", "program": "dft", "known_error": "On alloys and other crystals with few anions or none in our tests, it missed measured formation enthalpies by 0.05 eV per atom and volumes by 1.5% on average. Its competing phases and elements may have used any of our builds. Put on one zero, their energies agreed within 0.13 meV per atom in nine of ten, but about one magnetic run in fifty ended in another state."}, "notes": ["A learned potential took the relaxation's first steps, and DFT finished it. No distortion of lower symmetry was looked for, except any that an order of spins or orbitals brings, so the crystal may be unstable against one.", "The values with spin–orbit coupling rest on a further run, with no atom moved and the spins started along c. All the others leave it out.", "The hull is built from a list of measured and predicted phases of these elements, in the same method. Most of those were relaxed by a learned potential and then loosely by DFT, which in a few left the potential's cell as it was.", "In our tests the cohesive energies of 22 transition metals missed by 0.4 eV per atom on average, and a compound carries its elements' errors in proportion.", "The states at the Fermi level are averaged over about 0.1 eV.", "The formation energy is relative to hcp Y (ferromagnetic in r²SCAN, unlike the real metal; the moments lower that metal by about 40 meV per Y atom), hcp Mg and grey Sn.", "r²SCAN puts grey tin, the reference for Sn, about 0.1 eV per atom too far below white tin, the metal (against the real difference in Mehl et al., arXiv:2010.07168). So a metal's formation energy can be about 0.1 eV too high for each Sn atom, as our fit to measured intermetallics also finds, with a wide scatter. That changes its energy above the hull only where elemental Sn is a competing phase."], "caution": "Some of these results are doubtful; see the notes after them.", "values": {"formation_energy_eV_per_atom": -0.667, "energy_above_hull_meV_per_atom": 82, "cohesive_energy_eV_per_atom": 3.96, "band_gap_eV": 0.0, "states_at_fermi_level_per_eV_per_atom": 0.52, "unenhanced_sommerfeld_coefficient_mJ_per_K2_per_mol_of_atoms": 1.23, "density_g_per_cm3": 5.49, "volume_Å3_per_atom": 26.57, "magnetic_order": "ferromagnetic", "kind_of_order_is_decided_in_this_method": true, "net_moment_μB_per_formula_unit": 1.2, "formation_energy_with_spin_orbit_eV_per_atom": -0.668, "band_gap_with_spin_orbit_eV": 0.0, "states_at_fermi_level_with_spin_orbit_per_eV_per_atom": 0.53, "dimensions_of_bonding": 3, "is_polar": false, "nearest_neighbours_Å": {"Mg–Sn": 2.87, "Y–Sn": 3.23}, "neighbours": {"Y": "6 Sn (2 at 3.23 and 4 at 3.26 Å), 4 Mg (2 at 3.53 and 2 at 3.71 Å) and 1 Y at 3.63 Å", "Mg": "4 Sn at 2.87 Å and 8 Y (4 at 3.53 and 4 at 3.71 Å)", "Sn": "2 Mg at 2.87 Å, 1 Sn at 2.95 Å and 6 Y (2 at 3.23 and 4 at 3.26 Å)"}, "lowest_mixture_of_other_formulas": [{"formula": "Y4MgSn4", "space_group": "Pnma", "share_of_atoms": 0.6, "formation_energy_eV_per_atom": -0.797, "structure_is_by_analogy": true}, {"formula": "YMgSn", "space_group": "I4/mmm", "share_of_atoms": 0.4, "formation_energy_eV_per_atom": -0.678, "structure_is_by_analogy": true}], "energy_above_that_mixture_meV_per_atom": 82}, "structure": {"cell": {"a": 4.542, "b": 6.47, "c": 9.041}, "sites": [["Y", "4i", 0, 0, 0.2992], ["Mg", "2b", 0, 0.5, 0.5], ["Sn", "4g", 0, 0.2723, 0]], "relaxed_in": "r²SCAN", "before_relaxation": {"source": "a calculated one from the Alexandria database", "space_group": "Immm", "cell": {"a": 4.58, "b": 6.378, "c": 9.138}, "sites": [["Y", "4i", 0, 0, 0.2976], ["Mg", "2b", 0, 0.5, 0.5], ["Sn", "4g", 0, 0.2744, 0]]}}, "notes_on_the_results": {"notes": ["Another structure of this formula, one built by analogy with a form of Y₂MgGe₂, in space group P4/mbm, lies 68 meV per atom below the crystal. That structure has a formation energy of −0.734 eV per atom and 26.4 Å³ per atom, and is listed with 10 atoms in its primitive cell. On its own mesh of k-points, that structure's gap is zero in r²SCAN.", "DFT often gives a metal weak moments that the real one lacks, so this one's may not be real."]}, "run_times": {"relaxation_and_ground_state": ["The learned potential PET-MAD, first guess at the structure, which DFT may not use (5 atoms): 10 s on 4 vCPUs (AMD EPYC).", "r²SCAN single point, 8 runs: from 9 s (5 atoms, 256 k-points, light settings) to 44 s (10 atoms, 128 k-points, spin-polarised, light settings) on 4 vCPUs (Intel Xeon), summing to 3.2 min.", "r²SCAN single point, 7 runs (spin-polarised, light settings): from 8 s (10 atoms, 128 k-points) to 29 s (20 atoms, 64 k-points) on 16 vCPUs, summing to 1.7 min.", "r²SCAN relaxation (5 atoms, 288 k-points, spin-polarised, 5 steps): 15 s on 16 vCPUs (Intel Xeon).", "r²SCAN relaxation (5 atoms, 256 k-points, 5 steps): 15 s on 4 vCPUs (Intel Xeon).", "r²SCAN single point with band energies (5 atoms, 768 k-points, bands at 268 k-points, spin-polarised): 15 s on 16 vCPUs (Intel Xeon).", "r²SCAN single point with density of states (5 atoms, 256 k-points, 2,048-point k-mesh for the density of states, spin-polarised): 17 s on 16 vCPUs (Intel Xeon).", "r²SCAN+SOC single point with density of states (5 atoms, 256 k-points, 2,048-point k-mesh for the density of states): 59 s on 16 vCPUs (Intel Xeon).", "Together these used 70 vCPU-minutes."]}}